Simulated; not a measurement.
{"formula": "Ca2MnO3(PO4)", "space_group": "Cm", "property": "phonon spectrum", "method": {"name": "harmonic phonons by finite displacements in r²SCAN+U", "program": "Our DFT code for the forces and phonopy 4.13 for the interpolation, with our own scripts for the force constants and sums", "known_error": "In our tests of r²SCAN, 11 of 136 crystals with a measured structure had an imaginary mode, and in 7 crystals whose lowest mode was at 20i to 73i cm⁻¹, VASP's lay within 9 cm⁻¹ of it."}, "notes": ["The force constants are from frozen waves at 6 distinct wavevectors, on a superlattice that is at least 9 Å across.", "The LO–TO splitting is from Born charges and ε∞ found by perturbation theory in our DFT code with PBEsol+U, on the crystal as relaxed in PBEsol+U, with a U of 3.9 eV on Mn, so the longitudinal modes and the highest frequency are less sure than the rest.", "The optical frequencies at Γ are without the shift of the longitudinal modes.", "The zone's boundary is listed only where a wave doubles the cell.", "The dispersion's lines are in the reciprocal axes of the conventional cell, and run from Γ up to the wave that doubles the primitive cell. A point with * is interpolated, which is least sure for the lowest branches, and can make a real mode imaginary. At ζ = 0 the longitudinal modes have their shift for that direction. On a superlattice under 10 Å across, a low mode with * can be off by half or more, as one was in our test of HfVGe.", "A negative frequency is an imaginary one.", "Wavevectors q are in the reciprocal axes of the conventional cell. After ≡ comes the shortest equivalent one.", "The remaining notes are on the crystal's structure and ground state.", "In our tests on oxides, the gap in r²SCAN with a U missed measured ones by 0.5 eV on average, and was about as often too wide as too narrow.", "r²SCAN+U can choose the wrong magnetic order, or give one to a crystal that really has none."], "caution": "Some of these results are doubtful; see the notes after them.", "structure": {"cell": {"a": 6.995, "b": 9.161, "c": 4.756, "beta": 100.64}, "sites": [["Ca", "4b", 0, 0.1949, 0], ["Mn", "2a", 0.287, 0, 0.5837], ["P", "2a", 0.7269, 0, 0.4155], ["O", "2a", 0.1526, 0, 0.2586], ["O", "2a", 0.534, 0, 0.5433], ["O", "2a", 0.8879, 0, 0.6814], ["O", "4b", 0.2318, 0.3622, 0.2339], ["O", "4b", 0.2647, 0.1526, 0.7644]], "relaxed_in": "r²SCAN+U (U = 1.7 eV on Mn)", "starting_structure": "a calculated one from the Open Quantum Materials Database"}, "values": {"has_imaginary_modes": true, "most_imaginary_frequency_cm-1": -47, "most_imaginary_at": "q = (1, 0, 1/2) ≡ (0, 1, 1/2)", "highest_frequency_cm-1": 1117, "optical_frequencies_at_gamma_cm-1": [80, 106, 117, 155, 162, 172, 203, 211, 233, 254, 268, 283, 308, 323, 331, 349, 375, 388, 420, 439, 515, 539, 617, 823, 836, 852, 966, 1005, 1051, 1058], "highest_longitudinal_frequency_at_gamma_cm-1": 1111, "frequencies_at_zone_boundary_cm-1": {"q = (1, 0, 1/2) ≡ (0, 1, 1/2)": [-47, 69, 79, 114, 132, 135, 142, 150, 162, 182, 203, 248, 259, 266, 286, 296, 324, 333, 363, 369, 403, 413, 416, 530, 541, 626, 835, 863, 878, 968, 1007, 1071, 1077], "q = (0, 0, 1/2)": [-24, 80, 108, 134, 135, 153, 185, 189, 197, 207, 222, 240, 243, 252, 261, 273, 328, 331, 372, 378, 399, 417, 417, 526, 539, 623, 835, 846, 894, 965, 1006, 1047, 1117], "q = (1/2, 1/2, 0)": [7, 62, 93, 102, 125, 142, 155, 170, 176, 192, 218, 228, 244, 261, 281, 297, 322, 347, 358, 394, 408, 428, 436, 514, 544, 626, 827, 842, 892, 980, 1029, 1055, 1095], "q = (1/2, 1/2, 1/2)": [50, 70, 88, 106, 124, 142, 152, 178, 202, 203, 211, 224, 241, 246, 267, 283, 329, 344, 370, 392, 396, 415, 427, 526, 542, 623, 839, 846, 886, 977, 1019, 1058, 1088], "q = (1, 0, 0) ≡ (0, 1, 0)": [68, 75, 91, 134, 140, 150, 160, 179, 191, 194, 202, 231, 256, 268, 274, 293, 332, 340, 352, 392, 396, 415, 421, 513, 542, 625, 842, 857, 863, 970, 1010, 1071, 1088]}, "dispersion_cm-1": {"(ζ, 0, 0)": {"ζ = 0": [0, 0, 0, 80, 109, 117, 155, 162, 172, 207, 211, 238, 254, 267, 288, 308, 326, 348, 349, 388, 402, 439, 461, 515, 539, 632, 823, 836, 882, 986, 1043, 1051, 1075], "ζ = 1/2*": [-21, 81, 90, 98, 129, 140, 153, 159, 184, 186, 202, 220, 250, 267, 284, 301, 328, 348, 352, 396, 408, 426, 440, 514, 544, 630, 825, 852, 879, 982, 1035, 1070, 1074], "ζ = 7/12*": [-25, 87, 97, 103, 132, 145, 154, 158, 184, 195, 198, 231, 246, 263, 277, 302, 328, 349, 351, 398, 409, 423, 433, 513, 544, 628, 826, 855, 877, 980, 1031, 1073, 1075], "ζ = 1": [68, 75, 91, 134, 140, 150, 160, 179, 191, 194, 202, 231, 256, 268, 274, 293, 332, 340, 352, 392, 396, 415, 421, 513, 542, 625, 842, 857, 863, 970, 1010, 1071, 1088]}, "(0, ζ, 0)": {"ζ = 0": [0, 0, 0, 93, 106, 117, 155, 162, 177, 203, 211, 233, 254, 283, 290, 322, 323, 331, 371, 375, 395, 420, 439, 515, 547, 617, 823, 852, 892, 966, 1005, 1058, 1104], "ζ = 1/4*": [-18, 41, 55, 93, 106, 128, 151, 161, 187, 198, 217, 233, 248, 281, 289, 317, 325, 332, 369, 375, 396, 420, 435, 514, 547, 618, 825, 853, 888, 968, 1005, 1059, 1103], "ζ = 1/2*": [18, 71, 77, 102, 131, 142, 153, 158, 190, 204, 218, 232, 234, 277, 285, 311, 328, 334, 361, 380, 399, 419, 428, 513, 546, 620, 830, 854, 880, 969, 1007, 1063, 1098], "ζ = 1": [68, 75, 91, 134, 140, 150, 160, 179, 191, 194, 202, 231, 256, 268, 274, 293, 332, 340, 352, 392, 396, 415, 421, 513, 542, 625, 842, 857, 863, 970, 1010, 1071, 1088]}, "(0, 0, ζ)": {"ζ = 0": [0, 0, 0, 80, 106, 117, 155, 162, 172, 211, 223, 254, 267, 270, 308, 311, 326, 335, 349, 377, 388, 420, 439, 517, 539, 617, 836, 843, 891, 971, 1006, 1051, 1111], "ζ = 1/4*": [18, 62, 92, 93, 121, 122, 172, 173, 187, 205, 220, 251, 253, 269, 289, 290, 324, 337, 357, 378, 397, 417, 428, 522, 539, 620, 836, 845, 892, 968, 1006, 1049, 1114], "ζ = 1/2": [-24, 80, 108, 134, 135, 153, 185, 189, 197, 207, 222, 240, 243, 252, 261, 273, 328, 331, 372, 378, 399, 417, 417, 526, 539, 623, 835, 846, 894, 965, 1006, 1047, 1117]}}, "density_of_states": {"bin_width_cm-1": 100, "percent_of_modes": [8, 20, 19, 15, 7, 6, 3, 0, 9, 3, 9, 1], "percent_imaginary": 1.2}, "mean_frequency_cm-1": null, "zero_point_energy_meV_per_atom": null, "vibrational_entropy_J_per_K_mol_atoms": null, "isochoric_heat_capacity_J_per_K_mol_atoms": null}, "ground_state": {"method": "r²SCAN+U", "program": "our DFT code", "energy_above_hull_meV_per_atom": 141, "magnetic_order": "antiferromagnetic"}, "notes_on_the_results": {"notes": ["There are imaginary modes at 2 of the 6 wavevectors that were calculated. The lowest calculated mode is 47i cm⁻¹ at q = (1, 0, 1/2) ≡ (0, 1, 1/2). It has 77% of its kinetic energy on O and 19% on Ca. O moves furthest. So the crystal would distort at 0 K, unless zero-point motion prevents it. Heat can make such a structure stable, which harmonic phonons can't show.", "The sums over the modes don't count as values, since they need every mode to be real. With every imaginary mode, which is 1.2% of all, taken as a real one of the same size, the sums over the zone give a mean frequency of 420 cm⁻¹, a zero-point energy of 78.1 meV per atom, and at 298 K an entropy of 20.0 and a heat capacity of 17.8 J/(K·mol of atoms). The lowest gap in the spectrum runs from 461 to 512 cm⁻¹.", "The forces are those of its calculated antiferromagnetic order at 0 K."]}, "run_times": {"this_property": ["Our DFT code, r²SCAN+U single point, 162 runs (spin-polarised): from 15 s (22 atoms, 96 k-points) to 1.7 min (44 atoms, 48 k-points) on 16 vCPUs, summing to 2.5 h.", "Our DFT code, PBEsol+U single point, 4 runs (22 atoms, spin-polarised): from 18 s (18 k-points, light settings) to 28 s (36 k-points) on 4 vCPUs (Intel Xeon), summing to 89 s.", "Our DFT code, PBEsol+U single point (22 atoms, 147 k-points, spin-polarised): 23 s on 16 vCPUs (Intel Xeon).", "Our DFT code, PBEsol+U search for the lowest filling of the orbitals, 2 runs (22 atoms, 12 k-points, spin-polarised, light settings): 15 to 33 s each on 4 vCPUs (Intel Xeon).", "Our DFT code, PBEsol+U relaxation (22 atoms, 36 k-points, spin-polarised, 8 steps): 33 s on 16 vCPUs (Intel Xeon).", "Our DFT code, PBEsol+U single point with band energies, 2 runs (22 atoms, 147 k-points, spin-polarised): 19 s (bands at 51 k-points) and 39 s (bands at 77 k-points) on 16 vCPUs.", "Our DFT code, PBEsol+U DFPT permittivity and Born charges with their ground state (22 atoms, 60 k-points, further k-points of its own for the field's response, spin-polarised): 91 s on 16 vCPUs (Intel Xeon).", "phonopy, phonon spectrum and thermal properties from given force constants (11 atoms): 5 s on 4 vCPUs (AMD EPYC).", "phonopy, phonon density of states from given force constants (11 atoms): 3 s on 4 vCPUs (AMD EPYC).", "phonopy, phonon dispersion from given force constants (11 atoms): 2 s on 4 vCPUs (AMD EPYC).", "Together these used 42 vCPU-hours."]}}